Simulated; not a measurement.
{"formula": "Cu2CdSiTe2Se2", "space_group": "Fmm2", "property": "spin–orbit splittings at the band edges", "method": {"name": "r²SCAN with spin–orbit coupling", "program": "dft", "known_error": "In our tests on 11 semiconductors with no atom heavier than tellurium, r²SCAN's split-off energies were typically 5% under the measured ones (in Carrier and Wei, arXiv:cond-mat/0403409), while its gaps are usually too narrow, and its spin splittings have had only one test against measurement (Sakano et al., arXiv:1205.3005)."}, "notes": ["The bands, and so the gap, were made self-consistent with spin–orbit coupling, with no atom moved.", "Coordinates of k are in the reciprocal axes of the conventional cell.", "The remaining notes are on the crystal's structure and ground state.", "r²SCAN+rVV10 puts Cu's and Ag's filled d levels too high, so such a compound's gap is typically 0.6 to 1.1 eV too narrow, and can close."], "caution": "Some of these results are doubtful; see the notes after them.", "values": {"r²SCAN_gap_without_the_coupling_eV": 0.6, "r²SCAN_gap_with_the_coupling_eV": 0.52, "valence_top_at": "near k = (0, 0.01, 0)", "conduction_bottom_at": "near k = (0, 0.01, 0)", "valence_split_off_energy_eV": 0.3, "valence_spin_splitting_meV": 5, "valence_spin_splitting_coefficient_α_eV_Å": 0.44, "conduction_spin_splitting_meV": 8, "conduction_spin_splitting_coefficient_α_eV_Å": 0.52}, "structure": {"cell": {"a": 8.345, "b": 8.417, "c": 11.274}, "sites": [["Cu", "8b", 0.25, 0.25, 0], ["Cd", "4a", 0, 0, 0.227], ["Si", "4a", 0, 0, 0.7295], ["Te", "8c", 0, 0.2309, 0.8714], ["Se", "8d", 0.2215, 0, 0.6046]], "relaxed_in": "r²SCAN+rVV10", "starting_structure": "a calculated one from the Open Quantum Materials Database"}, "ground_state": {"method": "r²SCAN+rVV10", "program": "dft", "energy_above_hull_meV_per_atom": 32, "magnetic_order": "none"}, "notes_on_the_results": {"notes": ["r²SCAN's gap with the coupling, 0.52 eV, is well under HSE06's with spin–orbit coupling, 1.06, which can make the spin splittings many times too large.", "Without the coupling, the valence edge at Γ has three levels within 136 meV. With it, the second pair of levels there lies 121 meV lower than the first, and the third 378 meV lower. That fits one threefold level which the crystal field has split, with a split-off energy of 302 meV, though the levels' orbitals weren't examined.", "Without the coupling, the conduction edge isn't a threefold level that lies clear of the other bands, so it gets no split-off energy.", "Spins at the valence edge: the band's two branches lie 5.2 meV apart. The edge lies 0.006 Å⁻¹ from Γ, where time reversal makes them meet, and 1.4 meV higher than the band there. Near Γ they part by 2αk, with a linear coefficient α of 0.44 eV Å along [1 0 0], 0.17 along [0 1 0], and next to nothing at right angles to both. The spins keep mostly to one axis, along [0 1 0]. Their component along it makes up 94% of their squared length, with each direction of k weighted by its splitting squared. But the spin–orbit field that splits the branches keeps less to one axis than the spins do, since they follow it more fully along some axes than along others. The field's share, which is the largest α² over the sum of α² along α's three principal axes, is 87%, and counts as the overall share.", "Spins at the conduction edge: the band's two branches lie 8.1 meV apart. The edge lies 0.008 Å⁻¹ from Γ, where time reversal makes them meet, and 1.9 meV lower than the band there. Near Γ they part by 2αk, with a linear coefficient α of 0.52 eV Å along [0 1 0], 0.36 along [1 0 0], and next to nothing at right angles to both. The spins circle round the point at right angles to k, in Rashba's pattern. Their component along any one axis makes up at most 68% of their squared length, with each direction of k weighted by its splitting squared."]}, "run_times": {"this_property": ["r²SCAN single point, 2 runs (8 atoms): 10 s (4×4×4 k-mesh) and 19 s (200 k-points) on 4 vCPUs (AMD EPYC).", "r²SCAN single point with band energies, 3 runs (8 atoms, 128 k-points): from 20 s (bands at 15 k-points) to 41 s (bands at 110 k-points) on 4 vCPUs, summing to 84 s.", "r²SCAN+SOC single point with band energies (8 atoms, 75 k-points, with a search for the band edges): 93 s on 16 vCPUs (AMD EPYC).", "Together these used 32 vCPU-minutes."]}}